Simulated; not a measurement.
{"step": "N2H4* → 2 NH2*", "covered_by": "tmm*, 2 in the cell, or 2.0 a nm²", "abbreviations": {"tmm": "trimethylenemethane, C4H6"}, "face": "Ru(0001)", "about": "Part of a network of reactions for the thermal atomic layer deposition of Ru on itself. The slab was cut from the crystal at rev-vdW-DF2's lattice (a = 2.711, c = 4.276 Å), and is 6.4 Å thick, with its lowest 50% of atoms held. In rev-vdW-DF2's tests of this slab with Cl, CO and an adatom, a finer k-mesh than the energies' moved an energy of adsorption by up to 0.01 eV (0.5%), a wider cell (where the site was the same) by 0.01 eV (0.6%), and more held layers by 0.07 eV (3.3%), where the percentages are of those energies' mean size.", "method": "Plane-wave PAW DFT in our DFT code. rev-vdW-DF2 made the structures and vibrations, from starts that learned potentials proposed, and r²SCAN+rVV10, optB88-vdW and RPBE are single points on those structures. optB88-vdW is close kin to rev-vdW-DF2, so their agreement shows little. RPBE has no dispersion, so it binds large fragments too weakly, to the slab and to each other. A star marks what is adsorbed. Energies are electronic, with no zero-point energy unless they say so. PET-MAD ran with D3 dispersion. The slab is Ru64, with its lowest 32 atoms held, in a cell of 1.02 nm² by 22.5 Å, with a dipole correction. Its k-mesh is 2×2 shifted for structures and 3×3 shifted for energies, which are extrapolated from a Gaussian smearing of 0.2 eV. Each energy had a search for lower electronic states. rev-vdW-DF2's also tested for a magnet, and the other methods have spin only where it found one. In a bond or a structure the slab's atoms are marked (s) and the layer's (l), and z is from the slab's highest atom under the layer alone. Atoms count as bonded within 1.22 times the sum of their covalent radii plus 0.1 Å, and hollows of different stacking aren't told apart. Wavenumbers are with the slab held still, so by the reduced mass the stretch of a bond to one of its atoms is too low, by up to about half where that atom is much the lighter. The layer is held still too, so the stretch of a heavy atom's bond to one of its light atoms can be several times too low. The layer's copies are spectators, and whatever the equation names is added to them. Every structure has that same count, which stay whole on the slab but are arranged anew, and its energy is taken against the layer alone, as its own search arranged it, which needn't be the lowest way. What is added can squeeze the spectators into the rest of a small cell, which can cost more than on a wide face at this coverage. Only a metal atom that is added, bare or in a complex, may bond to spectators, and not if one of its ligands is their like. Any other bond to one counts as another species, and so as another step. Whether such a layer would form, or last at a process's temperature, isn't tested here. Each reactant and product is at its lowest found, in a cell of its own with the whole layer.", "the_layer_alone_in_rev-vdW-DF2": {"copies_by_their_bonds": {"C to 1 Ru (×3)": 2}}, "search": "The learned potential PET-MAD began 18 scans and 40 guesses with the bonds half made, tried tops in 64 further arrangements of the spectators, and refined the lowest. DFT tried 2 of its lowest paths, and a lower one may exist. Moves between sites, of the spectators too, are taken to be faster than the step.", "known_errors": ["Against 15 barriers of small molecules on Ru, Rh, Ir and NiAl, derived from measurements (three are those of functionals that match molecular beams, one of them RPBE), the mean absolute error was 0.41 eV (46% of the mean size) in rev-vdW-DF2, 0.50 (55%) in r²SCAN+rVV10, 0.35 (39%) in optB88-vdW and 0.16 (18%) in RPBE. On average rev-vdW-DF2 put the 7 from the gas 0.56 eV (77%) too low, the 5 splittings on the surface 0.29 eV (31%) too low and the 3 recombinations 0.28 eV (22%) too high. In rev-vdW-DF2, 29 differences between them of over 0.2 eV (0.87 on average) were 58% off, and 86% had the right sign. So rev-vdW-DF2 missed our pass mark (0.2 eV and 25%, with differences under 50% off and 85% right in sign). RPBE met it. Trends between faces are barely tested. No measured case had a halogen, a precursor or a large ligand, or was on Mo or a silicide.", "That check is of clean faces. Among spectators only two values were checked, water's binding among O on Ru and CO's barrier to burning among O on Rh (with 0.44 of a layer, against the measured 0.5), and the mean absolute error was 0.18 eV (20% of the mean size) in rev-vdW-DF2, 0.33 (37%) in r²SCAN+rVV10, 0.18 (21%) in optB88-vdW and 0.27 (30%) in RPBE. These are too few for a pass.", "A lower arrangement may exist. A fragment that is no step's reactant has seldom had such a start.", "Of 161 random states and tops on covered faces, a search twice as long from another seed found one lower by over 0.1 eV for 29 (18%), by 1.12 eV at most, and only a higher one for 25. It found one for 1 of the 2 that had none.", "In 14 random cases with no spin in the narrower cells, VASP's r²SCAN+rVV10 gave the saddles' heights over their two ends within 0.008 eV of this program's on average (1.0% of their mean size), and 0.04 eV at worst."], "outcome": "The top is a saddle that was converged on DFT's forces, with a negative curvature along its mode. DFT relaxations from its two sides gave the structures before and after it. Those could stop at 0.05 eV/Å, so either may be a shelf and no true minimum.", "top_above_the_reactants_eV": {"covered": {"rev-vdW-DF2": 0.29, "r²SCAN+rVV10": 0.37, "optB88-vdW": 0.25, "RPBE": 0.29, "range": "0.12 eV, 40% of their mean size (0.12 eV without RPBE)"}, "clean": {"rev-vdW-DF2": 0.31, "r²SCAN+rVV10": 0.4, "optB88-vdW": 0.26, "RPBE": 0.29}}, "top_above_the_free_molecule_eV": {"covered": {"rev-vdW-DF2": -1.04, "r²SCAN+rVV10": -1.11, "optB88-vdW": -1.05, "RPBE": 0.02, "range": "1.13 eV, 140% of their mean size (0.07 eV without RPBE)", "signs": "too near zero to tell"}, "clean": {"rev-vdW-DF2": -1.43, "r²SCAN+rVV10": -1.51, "optB88-vdW": -1.41, "RPBE": -0.49}}, "top_above_the_products_eV": {"covered": {"rev-vdW-DF2": 2.12, "r²SCAN+rVV10": 2.33, "optB88-vdW": 2.11, "RPBE": 2.1, "range": "0.23 eV, 11% of their mean size (0.22 eV without RPBE)"}, "clean": {"rev-vdW-DF2": 1.96, "r²SCAN+rVV10": 2.16, "optB88-vdW": 1.94, "RPBE": 1.89}}, "reaction_energy_eV": {"covered": {"rev-vdW-DF2": -1.83, "r²SCAN+rVV10": -1.96, "optB88-vdW": -1.86, "RPBE": -1.81, "range": "0.15 eV, 8% of their mean size (0.13 eV without RPBE)", "signs": "agree"}, "clean": {"rev-vdW-DF2": -1.65, "r²SCAN+rVV10": -1.76, "optB88-vdW": -1.67, "RPBE": -1.59}}, "rise_of_the_top_from_the_clean_face_eV": {"rev-vdW-DF2": 0.39, "r²SCAN+rVV10": 0.4, "optB88-vdW": 0.37, "RPBE": 0.51, "range": "0.14 eV, 34% of their mean size (0.03 eV without RPBE)", "signs": "agree"}, "rates": {"about": "By transition-state theory, at kT/h over the highest in free energy of the top and the two sides, with no tunnelling, diffusion or count of equivalent paths. Where two fragments meet, a constant is per site, and is to be multiplied by both coverages. The adsorbate's atoms vibrate harmonically on a rigid slab, with imaginary modes and those under 50 cm⁻¹ raised to that, which understates the entropy of what is loosely bound. They leave out the layer's own vibrations and the entropy of its arrangements.", "°C": [200, 300, 400], "forward": {"rev-vdW-DF2_zero_point_change_to_the_top_eV": -0.1, "rev-vdW-DF2_prefactor_over_the_top_at_300_°C_per_s": "7.4e+12", "log10_rate_constant_per_s": {"rev-vdW-DF2": [10.7, 11.2, 11.5], "r²SCAN+rVV10": [9.9, 10.5, 10.9], "optB88-vdW": [11.2, 11.5, 11.8], "RPBE": [10.8, 11.2, 11.5], "range": [1.3, 1.0, 0.9], "range_without_RPBE": [1.3, 1.0, 0.9]}}, "backward": {"rev-vdW-DF2_zero_point_change_to_the_top_eV": 0.01, "rev-vdW-DF2_prefactor_over_the_top_at_300_°C_per_s": "6.9e+12", "log10_rate_constant_per_s": {"rev-vdW-DF2": [-9.9, -5.9, -3.1], "r²SCAN+rVV10": [-12.1, -7.7, -4.7], "optB88-vdW": [-9.7, -5.8, -3.0], "RPBE": [-9.7, -5.7, -3.0], "range": [2.4, 2.0, 1.7], "range_without_RPBE": [2.4, 1.9, 1.7]}}, "from_the_gas": {"about": "Of an ideal gas that is trapped at every collision, and then either leaves or takes this step, on 15 sites a nm². It assumes a free way to where the path begins, which may be a ready hole in the layer, so the real chance may be orders of magnitude lower.", "collisions_per_site_and_s_at_10_Pa": [14000.0, 13000.0, 12000.0], "log10_chance_per_collision_if_the_way_in_is_free": {"rev-vdW-DF2": [0.0, 0.0, 0.0], "r²SCAN+rVV10": [0.0, 0.0, 0.0], "optB88-vdW": [0.0, 0.0, 0.0], "RPBE": [-4.4, -4.3, -4.2], "range": [4.4, 4.3, 4.2], "range_without_RPBE": [0.0, 0.0, 0.0]}}}, "in_rev-vdW-DF2": {"apart": {"N2H4*": "N to 1 Ru (×2)", "NH2*": "N to 2 Ru"}, "along_the_path": {"before": {"eV_against_the_top_on_the_structures_mesh": -0.29, "parting_N1–N4_Å": 1.48, "bonded": "N to 1 Ru (×2)"}, "top": {"eV_against_the_top_on_the_structures_mesh": 0.0, "parting_N1–N4_Å": 1.86, "bonded": "N to 1 Ru (×2)"}, "after": {"eV_against_the_top_on_the_structures_mesh": -2.03, "parting_N1–N4_Å": 3.06, "bonded": "N to 2 Ru (×2)"}}, "at_the_top": {"bonds_to_the_slab_Å": {"N1–Ru(s)": [2.06], "N4–Ru(s)": [2.05]}, "own_bonds_Å": {"N1–H2": 1.03, "N1–H3": 1.03, "N4–H5": 1.03, "N4–H6": 1.03}, "bader_charge_e": -0.12, "bader_charges_e": {"N1": -0.79, "H2": 0.37, "H3": 0.37, "N4": -0.79, "H5": 0.36, "H6": 0.36}, "work_function_eV": {"the_layer_alone": 4.29, "with_it": 3.58}, "wavenumbers_cm-1": "409i 124 170 224 414 435 538 561 793 852 867 901 1431 1455 3275 3320 3396 3426", "to_the_nearest_spectators_Å": ["H2–H(l) 2.07", "H3–H(l) 2.07"], "structure_Å": "N1 0.00 0.00 2.04; H2 0.82 0.24 2.61; H3 -0.63 -0.59 2.59; N4 -0.92 1.62 2.02; H5 -1.77 1.42 2.56; H6 -0.30 2.24 2.56; Ru(s) 0.25 -0.39 0.04; Ru(s) -1.09 1.91 0.00; H(l) 2.32 -1.19 2.53; H(l) -0.12 -2.60 2.56"}}, "doubts": ["The barrier to getting through the layer from the gas has no estimate here, and may be what limits this step."], "run_times": ["a search for a fragment's layers with the learned potential PET-MAD (124 atoms): 1,843 s on 16 vCPUs (AMD EPYC).", "anneals by molecular dynamics, and relaxations with a learned potential, and not DFT (84 atoms): 95 s on one shared H100.", "relaxations with a learned potential, and not DFT (84 atoms): 2 s on one shared H100.", "rev-vdW-DF2 relaxation of a slab in our DFT code, 4 runs (84 atoms): 69 to 133 s each on 16 vCPUs (AMD EPYC).", "rev-vdW-DF2 single point on a slab in our DFT code, with a search for lower electronic states, 4 runs (84 to 90 atoms): 44 to 492 s each on 16 vCPUs (AMD EPYC, Intel Xeon).", "a search for a fragment's poses with the learned potential PET-MAD (70 atoms): 143 s on 16 vCPUs (AMD EPYC).", "a search for a step's saddles with the learned potential PET-MAD, 2 runs (70 to 90 atoms): 854 to 1,487 s each on 16 vCPUs (AMD EPYC, Intel Xeon).", "a search for a fragment's poses among spectators with the learned potential PET-MAD (90 atoms): 489 s on 16 vCPUs (Intel Xeon).", "rev-vdW-DF2 search for a saddle and its ends in our DFT code, with the learned potential PET-MAD choosing the steps (90 atoms): 1,460 s on 16 vCPUs (Intel Xeon).", "r²SCAN+rVV10 single point on a slab in our DFT code, with a search for lower electronic states, 2 runs (84 to 90 atoms): 140 to 346 s each on 16 vCPUs (AMD EPYC, Intel Xeon).", "optB88-vdW single point on a slab in our DFT code, with a search for lower electronic states, 2 runs (84 to 90 atoms): 50 to 114 s each on 16 vCPUs (AMD EPYC, Intel Xeon).", "RPBE single point on a slab in our DFT code, with a search for lower electronic states, 2 runs (84 to 90 atoms): 44 to 69 s each on 16 vCPUs (AMD EPYC, Intel Xeon).", "rev-vdW-DF2 force constants of an adsorbate by finite differences in our DFT code (90 atoms): 1,291 s on 16 vCPUs (Intel Xeon)."]}